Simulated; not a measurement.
{"formula": "MgSeO4", "space_group": "Cmcm", "property": "point defect", "of": {"defect": "interstitial H"}, "method": {"name": "HSE06 supercell at one k-point, with the atoms held where r²SCAN left them after a search in PBEsol, and corrected for its size", "program": "VASP 6.6.1, with our DFT code for the band gap and the permittivities, and pydefect 0.10.1 for the correction", "known_error": "Hydrogen's levels were 0.09 eV from measured ones on average in eight semiconductors, though in wide gaps it came out deep where a shallow state is also seen."}, "notes": ["Charges from +1 to −1 were calculated, in a supercell of 96 atoms whose images lie 10.9 Å apart. There, at one mean-value k-point, away from Γ, VASP relaxed twelve defect structures with PBEsol, and then, with r²SCAN, the best at each charge that the defect held. A relaxation stops, often at its first step in the second functional, once it is predicted to gain under 4 meV more in the first or 8 meV in the second, and that gain is counted. One that runs out of steps may have up to 50 meV left. The size correction (after Kumagai and Oba) uses a static permittivity of 5.5 to 9.4 by axis.", "Only its likeliest places were calculated, so a lower one may have been missed. Only the nearest neighbours are listed, so longer bonds may be left out.", "The remaining notes are on the crystal's structure and ground state.", "The gap in r²SCAN is typically 20 to 30% too narrow, by our tests."], "caution": "Some of these results are doubtful; see the notes after them.", "structure": {"cell": {"a": 5.441, "b": 8.197, "c": 6.504}, "sites": [["Mg", "4a", 0, 0, 0], ["Se", "4c", 0, 0.3517, 0.25], ["O", "8f", 0, 0.2444, 0.0406], ["O", "8g", 0.2472, 0.4717, 0.25]], "relaxed_in": "r²SCAN", "starting_structure": "a calculated one from the Materials Project"}, "values": {"host_band_gap_eV": 5.34, "stable_charges": [1, 0, -1], "transition_levels": [{"charges": "+1/0", "above_valence_band_eV": 3.79, "below_conduction_band_eV": 1.55}, {"charges": "0/-1", "above_valence_band_eV": 3.87, "below_conduction_band_eV": 1.47}]}, "ground_state": {"method": "r²SCAN", "program": "our DFT code", "energy_above_hull_meV_per_atom": 0, "magnetic_order": "none"}, "notes_on_the_results": {"notes": ["VASP then ran HSE06 on four of the defect's structures and on the perfect cell, with the atoms held. Those are the states that were stable in r²SCAN or might become so, and the hybrid hasn't tested any other charge. The valence-band top is the perfect cell's highest level, moved by r²SCAN's step from its k-point to the true top, and the gap of 5.3 eV is HSE06's by our DFT code.", "As the Fermi level rises through the gap, the defect's charge goes from +1 to 0, then −1. (+1/0) lies 3.79 eV above the valence-band top and 1.55 eV below the conduction-band bottom. (0/−1) lies 3.87 eV above the valence-band top and 1.47 eV below the conduction-band bottom.", "Counting from the valence-band top, the study from r²SCAN's energies, in the same gap, has (+1/0) at 3.60 eV; (0/−1) at 3.89 eV.", "At a charge of +1, it has 2 O at 1.18 to 1.25 Å. At a charge of 0, with one unpaired electron and 82% of the atoms' spin on two O and one Se, it has 1 O at 1.01 Å. At a charge of −1, it has 1 O at 0.97 Å, and one O atom has moved 0.7 Å towards it.", "In r²SCAN the lowest state at a charge of −1 came from the proton's own structure, and lies 1.34 eV below the best from the other starting structures.", "The charge 0 is stable by only 0.04 eV, which is within this method's error, so it may not be stable at all. HSE06 often makes so wide a gap too narrow, by a few tenths of an eV or, in the widest, by over 2 eV, so levels may lie further from one edge or both than is given, and one just inside the true gap may be missed."]}, "run_times": {"this_property": ["Our DFT code, r²SCAN single point (12 atoms, 60 k-points): 7 s on 4 vCPUs (AMD EPYC).", "Our DFT code, HSE06 single point with band energies (12 atoms, 45 k-points, bands at 2 k-points): 25 s on 16 vCPUs (AMD EPYC).", "Our DFT code, r²SCAN single point with band energies (12 atoms, 180 k-points, bands at 4 k-points): 11 s on 4 vCPUs (AMD EPYC).", "Our DFT code, r²SCAN DFPT Γ-point phonons, permittivity and Born charges with their ground state (12 atoms, 60 k-points, further k-points of its own for the field's response): 22 s on 16 vCPUs (AMD EPYC).", "pydefect, finite-size charge corrections, 16 runs: 2 to 4 s each on 4 vCPUs (AMD EPYC), summing to 43 s.", "Its runs, timed or not, include those on the perfect crystal, and the semilocal search for the defect's structures."]}}